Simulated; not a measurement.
{"formula": "Gd2W4O15", "space_group": "P2_1/c", "property": "dielectric response", "method": {"name": "r²SCAN finite displacements for the vibrations and the Born charges, by forces and Berry phases, and HSE06 perturbation theory for the electronic permittivity, at 0 K, in its magnetic order", "program": "dft", "known_error": "In our tests of this method on magnetic insulators in which HSE06 gave a value, most of them with a U, the electronic permittivity was typically 5% from the measured one (12 crystals, whose mean errors reached 10%), and the static one typically 7% (15, many measured at room temperature, whose mean errors reached 21%)."}, "notes": ["Perturbation theory here doesn't take r²SCAN with spin, so the electronic permittivity is HSE06's, on the same structure.", "The indices and the reflectance, at normal incidence, hold well below the gap and above the vibrations, and the polarisability is by Clausius and Mossotti's relation. A single permittivity is a mean over directions, and the single index and the reflectance follow from the mean electronic permittivity. The principal indices are listed lowest first, and the birefringence is their spread.", "Tensors have x along a and y in the plane of a and b, and a Born tensor is that of the atom at its site's listed position, with a row for each direction of the field. An element's sites are numbered in the structure's order.", "The listed frequencies are harmonic, at Γ and transverse, with each degenerate set given once. Stability away from Γ wasn't calculated.", "The values leave out spin–orbit coupling.", "The remaining notes are on the crystal's structure and ground state.", "In a wide-gap oxide of Ti, V, Nb, Ta, Mo or W, the gap in r²SCAN is typically 0 to 15% below the measured edge of absorption, by our tests.", "r²SCAN can choose the wrong magnetic order, or give one to a crystal that really has none."], "caution": "The crystal's structure or ground state is in some doubt; see the notes after the results.", "structure": {"cell": {"a": 6.79, "b": 9.753, "c": 10.765, "beta": 105.64}, "sites": [["Gd", "4e", 0.2893, 0.0239, 0.7234], ["W", "4e", 0.1137, 0.0971, 0.1534], ["W", "4e", 0.4172, 0.7456, 0.9887], ["O", "2a", 0, 0, 0], ["O", "4e", 0.0567, 0.03, 0.2919], ["O", "4e", 0.1104, 0.2227, 0.6469], ["O", "4e", 0.2463, 0.6336, 0.3862], ["O", "4e", 0.2833, 0.6546, 0.0824], ["O", "4e", 0.3749, 0.0584, 0.1783], ["O", "4e", 0.3789, 0.1664, 0.9031], ["O", "4e", 0.4837, 0.1296, 0.6049]], "relaxed_in": "r²SCAN", "starting_structure": "a calculated one from the Materials Project"}, "values": {"static_permittivity": 8.12, "electronic_permittivity": 3.17, "ionic_permittivity": 4.95, "refractive_index": 1.78, "principal_refractive_indices": [1.748, 1.795, 1.797], "birefringence": 0.049, "reflectance_below_the_gap": 0.079, "electronic_polarisability_Å3_per_formula_unit": 34.4, "static_permittivity_tensor": [[8.95, 0, -0.32], [0, 8.27, 0], [-0.32, 0, 7.15]], "electronic_permittivity_tensor": [[3.18, 0, -0.07], [0, 3.23, 0], [-0.07, 0, 3.1]], "born_charges_e": [{"site": "Gd", "mean": 4.87, "tensor": [[4.72, -0.34, 0.01], [0.15, 5.33, -0.27], [-0.95, -0.16, 4.56]]}, {"site": "W1", "mean": 4.79, "tensor": [[5.65, 0.29, -0.39], [-0.55, 4.43, 0.29], [0.65, 0.81, 4.29]]}, {"site": "W2", "mean": 4.07, "tensor": [[3.65, -0.24, -0.14], [0.1, 4.28, -0.37], [-0.06, 0.07, 4.27]]}, {"site": "O1", "mean": -2.2, "tensor": [[-1.02, -0.08, -0.41], [-0.23, -1.74, -2.24], [-0.84, -2.08, -3.86]]}, {"site": "O2", "mean": -1.73, "tensor": [[-2.42, -0.72, 0.96], [-0.61, -1.05, 0.72], [0.79, 0.63, -1.71]]}, {"site": "O3", "mean": -1.81, "tensor": [[-1.13, 0.74, -0.3], [0.32, -3.58, 0.26], [-0.2, 0.65, -0.71]]}, {"site": "O4", "mean": -2.0, "tensor": [[-2.21, -0.65, -0.6], [-0.89, -2.05, -1.35], [-0.59, -1.1, -1.75]]}, {"site": "O5", "mean": -1.79, "tensor": [[-1.37, -0.69, 0.7], [-0.95, -2.05, 1.37], [1.01, 1.3, -1.94]]}, {"site": "O6", "mean": -1.83, "tensor": [[-3.48, 0.64, -0.44], [0.74, -1.0, 0.18], [-0.58, 0.14, -1.02]]}, {"site": "O7", "mean": -1.69, "tensor": [[-1.23, -0.45, -0.57], [-0.66, -1.6, -1.02], [-0.86, -1.01, -2.23]]}, {"site": "O8", "mean": -1.78, "tensor": [[-1.66, -0.84, 0.97], [-1.03, -1.85, 1.03], [1.23, 1.24, -1.83]]}], "infrared_active_frequencies_cm-1": [41, 56, 61, 71, 84, 88, 93, 97, 109, 111, 130, 131, 137, 139, 148, 152, 155, 163, 168, 182, 200, 204, 209, 228, 234, 241, 266, 271, 277, 284, 296, 299, 309, 316, 317, 331, 336, 342, 347, 348, 383, 387, 394, 396, 412, 416, 784, 789, 807, 813, 828, 836, 841, 844, 854, 856, 937, 953, 985, 986, 1007, 1008], "permittivity_that_each_adds": [0.04, 0.0, 0.02, 0.05, 0.26, 0.0, 0.06, 0.01, 0.2, 0.02, 0.02, 0.29, 0.16, 0.01, 0.18, 0.03, 0.51, 0.61, 0.32, 0.0, 0.03, 0.01, 0.01, 0.12, 0.0, 0.02, 0.01, 0.3, 0.08, 0.0, 0.0, 0.18, 0.09, 0.01, 0.06, 0.0, 0.06, 0.07, 0.01, 0.01, 0.01, 0.0, 0.0, 0.07, 0.02, 0.0, 0.16, 0.01, 0.25, 0.01, 0.0, 0.15, 0.08, 0.08, 0.13, 0.05, 0.03, 0.01, 0.01, 0.0, 0.0, 0.0], "other_optical_frequencies_cm-1": [49, 53, 54, 56, 69, 75, 77, 88, 95, 97, 104, 114, 120, 127, 133, 136, 141, 146, 152, 166, 174, 191, 195, 201, 207, 223, 227, 242, 243, 267, 276, 284, 297, 309, 317, 322, 330, 334, 338, 351, 355, 360, 368, 394, 404, 409, 410, 782, 792, 822, 838, 839, 846, 849, 852, 855, 953, 975, 978, 993, 993], "highest_polar_longitudinal_frequency_cm-1": 1013}, "ground_state": {"method": "r²SCAN", "program": "dft", "energy_above_hull_meV_per_atom": 24, "magnetic_order": "antiferromagnetic", "kind_of_order_is_decided_in_this_method": false}, "notes_on_the_results": {"notes": ["Of the 4.95 that the ions add to the mean permittivity, 0.61 comes from the vibration at 163 cm⁻¹ (kinetic energy 57% Gd, 22% O and 22% W) and 0.51 from that at 155 cm⁻¹ (58% Gd, 27% W and 15% O). The lowest vibration that adds 0.1 or more is at 84 cm⁻¹ (63% W and 29% O), and adds 0.26. The polar vibrations' mean frequency, weighted by what each adds and taken over inverse squares, is 164 cm⁻¹. That leaves out those under 71 cm⁻¹, which together add only 0.06.", "The lowest optical vibration's kinetic energy is 58% W and 42% O, and the highest one's 100% O.", "The structure's symmetry forbids piezoelectricity.", "For comparison, the crystal was relaxed again and calculated wholly in PBEsol, with a U of 6.2 eV on W. Its volume there is 0.6% smaller. Its gap on the k-mesh is then 3.78 eV. That gives a mean electronic permittivity of 3.59 and a static one of 8.99, with the lowest vibration at 41 cm⁻¹. That relaxation, and any run in PBEsol with phonons or Berry phases, count in this record's times, but not in its values.", "The remaining notes are on the crystal's structure and ground state.", "The magnetic order is undecided, since the lowest states are too close to rank with confidence."]}, "run_times": {"this_property": ["r²SCAN finite-difference Γ-point phonons with their ground state (42 atoms, 16 k-points, spin-polarised): 51 min on 16 vCPUs (Intel Xeon 6975P-C).", "r²SCAN single point with Berry-phase polarisation, 25 runs (42 atoms, 36 k-points, spin-polarised): 2.1 to 15 min each on 4 vCPUs, summing to 2.0 h.", "r²SCAN single point with Berry-phase polarisation, 35 runs (42 atoms, 36 k-points, spin-polarised): 48 s to 2.7 min each on 16 vCPUs, summing to 42 min.", "r²SCAN single point with Berry-phase polarisation, 4 runs (42 atoms, 36 k-points, spin-polarised): 5 to 6 s each on one H100 GPU, summing to 21 s.", "HSE06 single point (42 atoms, 4 k-points, spin-polarised): 79 s on 16 vCPUs (Intel Xeon 6975P-C).", "HSE06 DFPT permittivity and Born charges with their ground state (42 atoms, 4 k-points, further k-points of its own for the field's response, spin-polarised): 7.8 min on 32 vCPUs (AMD EPYC).", "PBEsol+U single point (42 atoms, 16 k-points, spin-polarised): 22 s on 16 vCPUs (AMD EPYC).", "PBEsol+U single point (42 atoms, 60 k-points, spin-polarised): 12 min on 4 vCPUs (AMD EPYC 7R43).", "PBEsol+U relaxation (42 atoms, 16 k-points, spin-polarised, 7 steps): 6.7 min on 4 vCPUs (Intel Xeon Platinum 8175M).", "PBEsol+U single point with band energies, 2 runs (42 atoms, 60 k-points, spin-polarised): 2.0 min (bands at 21 k-points) and 2.4 min (bands at 47 k-points) on 16 vCPUs (AMD EPYC).", "PBEsol+U DFPT Γ-point phonons, permittivity and Born charges with their ground state (42 atoms, 16 k-points, further k-points of its own for the field's response, spin-polarised): 18 s on one H100 GPU.", "Together these used 40 vCPU-hours and 39 s of an H100."]}}